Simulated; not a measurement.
{"property": "adsorption energy", "adsorbate": "iPrOH", "adsorbate_name": "isopropanol", "adsorbate_formula": "C3H8O", "surface": "α-cristobalite SiO₂(101) with 4.9 single silanols per nm²", "series": ["Adsorption of water and the alcohols, ROH, on α-cristobalite SiO₂(101) with 4.9 single silanols per nm², changing the group R", "Adsorption of iPrOH on hydroxylated crystalline oxides, changing the oxide", "Adsorption of iPrOH on hydroxylated SiO₂, changing its form and face", "Adsorption of iPrOH on the metals, nitrides and oxides that meet in selective deposition, changing the surface", "Adsorption of iPrOH on α-cristobalite SiO₂(101), changing how the surface is ended"], "definition": "The energy of the slab with one adsorbate, less those of the relaxed clean slab and the free adsorbate, so that a negative one means binding. It has no zero-point, thermal or spin–orbit term.", "method": "Plane-wave PAW DFT, with a dipole correction and Gaussian smearing of 0.01 eV, extrapolated to none. r²SCAN+rVV10 relaxed the slabs at a cutoff of 570 eV with the Γ point. rev-vdW-DF2, RPBE-D3, HSE06-D3 and ωB97M-V are self-consistent single points on those structures, at 510 eV (570 for ωB97M-V). D3 is the dftd3 library's, with zero damping for RPBE and Becke–Johnson damping for HSE06. The free adsorbate is in a box, at Γ, relaxed from a conformer that the learned potential OrbMol chose. The DFT code's cutoffs are the middle of a smooth edge, and its single points have its search for lower electronic states. The slab's runs have no spin, and that with the adsorbate was tested for a magnetic state.", "slab": "The slab was cut from the bulk crystal, with two sheets of tetrahedra. Its lowest layers are held at the bulk's places, and their cut bonds are capped with H. Its top was annealed with the learned potential PET-MAD-S 1.6, and r²SCAN+rVV10 then chose among several forms. Its cell has 64 O, 32 Si and 16 H, and one adsorbate on one side, which is 0.61 per nm².", "search": "The learned potential PET-MAD with D3 and another learned potential proposed poses from 240 starts and 48 further moves. DFT took a few steps in 10 trials, and went on to relax 4. The search was for the whole molecule, and didn't look for its reactions, whose products may lie much lower. Starts were put in contact, so a barrier may lie between the gas and a structure here.", "known_errors": "Against 14 measured energies of small molecules on hydroxylated silica, r²SCAN+rVV10 failed our check. It missed them by 0.51 eV on average (95% of their mean), mostly binding too strongly, and changes between like cases by 0.30 eV (326%). The other methods' errors in the energies were 83% in rev-vdW-DF2, 78% in RPBE-D3, 101% in HSE06-D3 and 93% in ωB97M-V. All but one of those cases set a powder against the best site of a small patch of glass, which has deep hollows and strained Si. They leave out additions across a Si–O bond, by a rule made after the first results. On quartz, the one crystal, r²SCAN+rVV10's error was 5%. In 76 adsorptions of molecules on silicon and, less often, its oxide and nitride, mostly weak ones, the mean differences from our values corrected to CCSD(T) were 8% (0.05 eV) for r²SCAN+rVV10, 10% for rev-vdW-DF2, 12% for ωB97M-V, 15% for RPBE-D3 and 17% for HSE06-D3. In 70 random cases, two searches that were at least as thorough as this one differed by over 0.05 eV in five (by up to 1.2 eV, or about 50%), and in a sixth only one of them found a minimum with the molecule whole. So a lower structure is missed in a few per cent or more. In 25 cases, 1.3 to 2 times the area moved the energy by 0.02 eV on average (1%), and 0.19 at most. In 27 cases on nine crystalline faces, a slab half as thick again moved it by 0.01 eV on average (1%) and 0.08 at most, but on rutile TiO₂(110) the thickness moved it by up to 0.3 eV (12%).", "adsorption_energy_eV": {"r²SCAN+rVV10": -0.92, "rev-vdW-DF2": -0.87, "RPBE-D3": -0.77, "HSE06-D3": -0.92, "ωB97M-V": -0.87}, "agreement": "The 5 functionals agree on the sign. They span 0.15 eV, or 16% of r²SCAN+rVV10's value.", "log10_of_the_desorption_rate_per_s": {"about": "Only an estimate, which takes the binding energy for the barrier. Its prefactor of 1e16 per second is assumed, and could be off by two or three powers of ten. Each 0.1 eV of error in the energy is about another, and r²SCAN+rVV10 mostly binds too strongly, so the true rate is probably higher, and may lie outside the range. A reaction may come first.", "150 °C": {"r²SCAN+rVV10": 5, "range_over_the_functionals": [5, 7]}, "300 °C": {"r²SCAN+rVV10": 8, "range_over_the_functionals": [8, 9]}}, "in_r²SCAN+rVV10": {"geometry": {"about": "A bond here is a distance within 0.4 Å of the sum of two covalent radii, or 0.3 Å with H.", "binding": "No atom of it is within bonding distance of the surface. It donates 1 hydrogen bond and accepts 2 hydrogen bonds.", "hydrogen_bonds_ang": [{"surface O–H···O": 1.75}, {"surface O–H···O": 1.76}, {"adsorbate O–H···O": 1.82}], "height_of_its_lowest_O_over_the_outermost_O_ang": 0.92, "its_most_changed_bonds_free_and_adsorbed_ang": {"C–O": [[1.432, 1.449]], "O–H": [[0.961, 0.978]]}, "largest_move_in_the_slab_but_for_H_ang": {"O": 0.48}, "shortest_distance_to_its_periodic_images_ang": 8.98}, "parts_of_the_energy_eV": {"straining_the_slab": 0.28, "straining_the_adsorbate": 0.02, "joining_the_two_in_those_shapes": -1.22}, "rVV10's_term_within_the_whole_eV": -0.17, "bader_charges_e": {"net_on_the_adsorbate's_atoms": 0.05, "at_its_closest_bonds_before_and_after": {"surface H (which had bonds to 1 O)": [0.62, 0.65], "adsorbate O (which had bonds to 1 C and 1 H)": [-1.11, -1.18], "adsorbate H (which had bonds to 1 O)": [0.55, 0.63], "surface O (which had bonds to 1 H and 1 Si)": [-1.46, -1.45]}}, "dipole_of_the_free_adsorbate_debye": 1.6, "shift_of_the_vacuum_level_on_adsorption_eV": -0.42, "structure": {"about": "In Å, from the slab's nearest atom, with z along the outward normal.", "cell_ang": [[12.857, 0.0, 0.0], [-2.052, 12.692, 0.0], [0.0, 0.0, 29.0]], "adsorbate": ["C -2.06 -2.99 1.91", "C -1.22 -1.72 1.86", "C -1.85 -0.56 2.60", "O -1.06 -1.30 0.49", "H -3.05 -2.80 1.50", "H -1.59 -3.79 1.33", "H -2.17 -3.34 2.94", "H -0.22 -1.92 2.27", "H -1.23 0.33 2.51", "H -2.84 -0.34 2.19", "H -1.96 -0.80 3.65", "H -0.58 -2.01 0.00"], "nearest_atoms_of_the_slab": ["H 0.00 0.00 0.00", "H -2.38 -0.38 -0.23", "O 0.69 -3.07 -0.75", "H 1.59 -2.86 -0.45", "O 0.67 0.64 -0.30", "O -2.99 0.13 -0.79", "O -2.31 -1.88 -2.38", "Si 0.57 -3.67 -2.27", "O -0.97 -4.06 -2.54", "Si -3.16 -0.50 -2.28", "O -3.48 -4.23 -1.81", "Si -2.44 -3.44 -2.77", "O 1.10 -2.57 -3.32", "Si 0.72 1.21 -1.80", "O 0.91 0.06 -2.94"]}}, "orbital_levels_from_the_vacuum_eV": {"about": "A thin slab's edges differ from a thick crystal's, and may be those of either face. An empty level within 1.2 eV of the vacuum is left out.", "r²SCAN+rVV10": {"clean_slab_over_the_whole_zone": {"highest_filled": -8.31, "lowest_empty": -1.59}, "free_adsorbate": {"highest_filled": -6.49}, "with_the_adsorbate_on_the_mesh": {"highest_filled": -7.42, "shares_of_those_on_the_adsorbate": [0.86]}}, "HSE06": {"clean_slab_over_the_whole_zone": {"highest_filled": -9.17, "lowest_empty": -1.4}, "free_adsorbate": {"highest_filled": -7.42}, "with_the_adsorbate_on_the_mesh": {"highest_filled": -8.29, "shares_of_those_on_the_adsorbate": [0.88]}}}, "runs_below": "They are those on the slab with its adsorbate, and any that ran out of memory. The references' had like inputs, and are left out with their warnings. The first steps were stopped after six on purpose, which the DFT code can call a failure.", "run_times": ["relaxations with a learned potential, and not DFT (124 atoms): 51 s on one shared H100.", "search for poses with the learned potential PET-MAD-S 1.6.0 and D3 (124 atoms): 1,126 s on 16 vCPUs (Intel Xeon).", "r²SCAN+rVV10 first steps from several poses in the DFT code, 3 runs (124 atoms): 121 to 252 s each on 8 vCPUs (AMD EPYC).", "r²SCAN+rVV10 relaxation, 4 runs (124 atoms): 26 to 258 s each on 8 vCPUs (AMD EPYC, Intel Xeon).", "r²SCAN+rVV10 single point, 2 runs (124 atoms): 76 to 127 s each on 8 vCPUs (AMD EPYC).", "rev-vdW-DF2 and RPBE single points (124 atoms): 30 s on 8 vCPUs (AMD EPYC).", "HSE06 single point (124 atoms): 13 s on one H200.", "ωB97M-V single point (124 atoms): 24 s on one H200."]}